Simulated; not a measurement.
{"material": "amorphous Ca₀.₉Si₀.₁O₁.₁ on 4H-SiC", "family": "amorphous insulators on GaN and silicon carbide", "design": {"channel": "4H-SiC", "host": "Ca", "guest": "Si", "share": 0.1, "nitrogen": 0}, "what": "one cell of amorphous Ca₀.₉Si₀.₁O₁.₁", "formula": "Ca48O58Si5", "method": "Quenched from the melt with the learned potential PET-MAD, which also gave the vibrations, and relaxed with its cell in r²SCAN (our DFT code). The gap with vibrations is from one snapshot, so its difference from the gap at rest is noisy. A gap is at Γ. It passes over one filled level for every 20 anions, and up to as many empty ones that are spread over fewer than ten atoms. Our DFT code is version 0.2.0, and VASP is version 6.6.1, in our patched build r10. PET-MAD gives forces in two ways, as the gradient of its energy and by a quicker direct prediction, which needn't agree with it. This cell was quenched with the gradient, and the glasses in the method's own check against measurements with the direct forces. The optical permittivity is from r²SCAN in VASP.", "check_against_measurements": {"summary": "Barriers for holes were compared with 18 photoemission values from three groups, mostly of simple oxides on GaN. A change of insulator within one group's values was 0.63 eV off, against 1.03 eV for predicting no change, but among the metal oxides alone it was hardly better than predicting no change. Barriers for electrons failed the same check (1.6 eV off, no better than no change), and oxynitrides, the interface's own dipole and the other properties are unchecked.", "properties": {"barrier for holes": {"bar": "missed, with an error in a change of 0.63 eV, where 0.5 was allowed and predicting no change gives 1.03", "least_change_taken_as_resolved": "0.65 eV"}}, "failed": {"barrier for electrons": "an error in a change of 1.63 eV, against a bar of 0.50 and 1.60 for predicting no change"}}, "known_limit": "Against 12 measured cases on GaN and SiC, ten of this method's conduction edges were within about 0.8 eV, as often high as low. MgO's was about 3 eV too low, and that of an oxide of Al and Ti 1.5 eV too high. So a change in the barrier for electrons between insulators was no better than predicting none.", "caveats": ["By our own rule, a cell is partly crystallised if its cations' strongest Bragg peak is over half a perfect crystal's. Glassy ones have 0.15 to 0.4 of it, and some lie between.", "The hybrid's gaps of these glasses can miss those of real films by about 2 eV either way. Silica's is 9.9 eV against a measured 8.9 (Afanas'ev and Stesmans, 2000), and MgO's barriers on GaN are 2.3 eV for holes and 0.1 for electrons, against a measured 1.2 and 2.8 (Supardan and colleagues, 2019)."], "quench_ps": 14.4, "partly_crystallised": false, "density_g_cm3": 2.973, "optical_permittivity_zz": 3.186, "gap_ev": {"r2scan": 3.016, "hse06": 3.982, "dielectric_dependent_pbe0": 5.24, "dielectric_dependent_pbe0_with_vibrations": 5.101}, "cations": {"Ca": {"anions_around": 5.375, "median_bond_angstrom": 2.349}, "Si": {"anions_around": 4.0, "median_bond_angstrom": 1.646}}, "largest_force_left_ev_angstrom": 0.053, "structure_from_learned_potential": {"lattice_angstrom": [[11.951, 0.0, 0.0], [0.0, 11.951, 0.0], [0.0, 0.0, 11.951]], "sites_fractional": [["Ca", 0.2179, 0.2426, 0.7619], ["O", 0.5496, 0.4917, 0.8666], ["Si", 0.8066, 0.5622, 0.7074], ["Ca", 0.9686, 0.0728, 0.8101], ["Ca", 0.0238, 0.2449, 0.3818], ["Ca", 0.7358, 0.9416, 0.094], ["Si", 0.643, 0.218, 0.0583], ["Ca", 0.2881, 0.6769, 0.3373], ["Ca", 0.8438, 0.4883, 0.4192], ["O", 0.0798, 0.01, 0.105], ["Ca", 0.9486, 0.2865, 0.629], ["O", 0.9615, 0.7031, 0.9293], ["Ca", 0.9225, 0.1348, 0.0698], ["Ca", 0.5743, 0.3053, 0.362], ["Ca", 0.0749, 0.5617, 0.5805], ["Ca", 0.4857, 0.3816, 0.7159], ["O", 0.448, 0.4332, 0.3222], ["Ca", 0.1007, 0.4895, 0.3429], ["Ca", 0.003, 0.7908, 0.7318], ["O", 0.3366, 0.0595, 0.8401], ["O", 0.5823, 0.979, 0.7263], ["O", 0.8326, 0.7826, 0.1182], ["O", 0.7689, 0.253, 0.0249], ["Ca", 0.3121, 0.4008, 0.2031], ["O", 0.9863, 0.6593, 0.4428], ["O", 0.6261, 0.1271, 0.4073], ["Ca", 0.8439, 0.7036, 0.2859], ["O", 0.6042, 0.2323, 0.7506], ["O", 0.197, 0.333, 0.0452], ["O", 0.8124, 0.5157, 0.8355], ["O", 0.0474, 0.2062, 0.9408], ["O", 0.2042, 0.3043, 0.3305], ["O", 0.7039, 0.6538, 0.6911], ["Ca", 0.4149, 0.1859, 0.9685], ["Ca", 0.7074, 0.0818, 0.8284], ["Ca", 0.5032, 0.0709, 0.2364], ["O", 0.3747, 0.7962, 0.4568], ["Ca", 0.7242, 0.8514, 0.6633], ["O", 0.123, 0.3854, 0.8386], ["O", 0.1552, 0.6585, 0.7209], ["Ca", 0.0047, 0.9656, 0.2668], ["O", 0.6586, 0.5135, 0.0634], ["Si", 0.5524, 0.4585, 0.9975], ["O", 0.0878, 0.8449, 0.5497], ["Ca", 0.4489, 0.1394, 0.6947], ["Ca", 0.6954, 0.225, 0.5806], ["Ca", 0.0546, 0.5903, 0.0943], ["O", 0.636, 0.8605, 0.5038], ["Ca", 0.9742, 0.8715, 0.0003], ["O", 0.3692, 0.3051, 0.8416], ["Ca", 0.5832, 0.5337, 0.2422], ["O", 0.849, 0.005, 0.9487], ["O", 0.4318, 0.486, 0.056], ["Ca", 0.2209, 0.9778, 0.7124], ["O", 0.3304, 0.0306, 0.5653], ["O", 0.2325, 0.5627, 0.4732], ["Ca", 0.5495, 0.7692, 0.3674], ["O", 0.8309, 0.0324, 0.2242], ["Si", 0.0843, 0.3345, 0.9633], ["O", 0.4561, 0.5605, 0.6358], ["O", 0.0941, 0.1332, 0.6553], ["O", 0.5991, 0.1005, 0.0012], ["O", 0.6093, 0.7779, 0.932], ["Ca", 0.6196, 0.5426, 0.5411], ["O", 0.387, 0.801, 0.7388], ["O", 0.8725, 0.1786, 0.4866], ["O", 0.1184, 0.8059, 0.336], ["Ca", 0.7733, 0.6672, 0.9714], ["O", 0.7391, 0.3824, 0.3094], ["Ca", 0.2386, 0.9838, 0.0067], ["Ca", 0.7863, 0.1963, 0.305], ["Ca", 0.9714, 0.02, 0.5426], ["Ca", 0.3126, 0.6785, 0.6086], ["O", 0.886, 0.9375, 0.6907], ["O", 0.3522, 0.8261, 0.0069], ["Ca", 0.8529, 0.3994, 0.1483], ["Ca", 0.0274, 0.5555, 0.8458], ["O", 0.915, 0.8653, 0.4078], ["Ca", 0.2332, 0.924, 0.4367], ["O", 0.1133, 0.9088, 0.8522], ["Ca", 0.2923, 0.4507, 0.9166], ["O", 0.1965, 0.6042, 0.9644], ["O", 0.6145, 0.2125, 0.1889], ["O", 0.6872, 0.625, 0.3734], ["Ca", 0.2335, 0.1808, 0.4968], ["Ca", 0.4726, 0.9035, 0.5841], ["O", 0.8379, 0.2068, 0.7519], ["Ca", 0.2331, 0.7525, 0.8617], ["O", 0.9262, 0.6209, 0.684], ["O", 0.9362, 0.5418, 0.241], ["Ca", 0.4736, 0.9097, 0.8646], ["O", 0.0072, 0.4037, 0.4898], ["O", 0.4557, 0.6831, 0.2248], ["Ca", 0.3691, 0.4292, 0.4937], ["O", 0.5645, 0.3186, 0.0017], ["Ca", 0.724, 0.9676, 0.381], ["O", 0.9592, 0.251, 0.2139], ["Si", 0.0267, 0.7882, 0.4382], ["O", 0.1113, 0.069, 0.3893], ["Ca", 0.5189, 0.8001, 0.0971], ["Ca", 0.7406, 0.3401, 0.8434], ["Ca", 0.3261, 0.6478, 0.0887], ["O", 0.5943, 0.909, 0.2325], ["O", 0.3412, 0.1076, 0.1287], ["O", 0.3302, 0.2845, 0.6122], ["Ca", 0.169, 0.1795, 0.1787], ["O", 0.7854, 0.4582, 0.6189], ["O", 0.2092, 0.5639, 0.208], ["O", 0.5671, 0.3623, 0.5376], ["O", 0.9928, 0.4252, 0.0088], ["Ca", 0.5364, 0.6616, 0.7851]]}, "structure_after_r2scan": {"lattice_angstrom": [[11.572, 0.898, -0.125], [0.898, 11.802, 0.058], [-0.125, 0.058, 12.312]], "sites_fractional": [["Ca", 0.2429, 0.2429, 0.7498], ["O", 0.5916, 0.4488, 0.8781], ["Si", 0.7913, 0.587, 0.6867], ["Ca", 0.9813, 0.0852, 0.8169], ["Ca", 0.0361, 0.2519, 0.38], ["Ca", 0.748, 0.9297, 0.0911], ["Si", 0.6203, 0.2316, 0.0879], ["Ca", 0.3142, 0.6324, 0.3514], ["Ca", 0.8333, 0.4654, 0.4216], ["O", 0.0837, 0.9988, 0.1052], ["Ca", 0.9675, 0.3066, 0.6386], ["O", 0.9115, 0.7541, 0.8714], ["Ca", 0.9117, 0.1236, 0.0739], ["Ca", 0.5705, 0.296, 0.3796], ["Ca", 0.0651, 0.5686, 0.5852], ["Ca", 0.5014, 0.3593, 0.7321], ["O", 0.4311, 0.4461, 0.3379], ["Ca", 0.1099, 0.4914, 0.3593], ["Ca", 0.0038, 0.8143, 0.7293], ["O", 0.3286, 0.0713, 0.843], ["O", 0.5977, 0.9428, 0.7173], ["O", 0.87, 0.7491, 0.1132], ["O", 0.7435, 0.2674, 0.0538], ["Ca", 0.3188, 0.3838, 0.2031], ["O", 0.9905, 0.6684, 0.4313], ["O", 0.6547, 0.1282, 0.4541], ["Ca", 0.8466, 0.6899, 0.2881], ["O", 0.6083, 0.1897, 0.7274], ["O", 0.1656, 0.3745, 0.0414], ["O", 0.8058, 0.5433, 0.8128], ["O", 0.0425, 0.2149, 0.966], ["O", 0.2082, 0.2948, 0.3136], ["O", 0.6656, 0.6719, 0.6674], ["Ca", 0.4094, 0.1949, 0.9512], ["Ca", 0.7264, 0.0498, 0.8061], ["Ca", 0.4903, 0.0598, 0.1828], ["O", 0.401, 0.7439, 0.473], ["Ca", 0.7519, 0.8431, 0.6296], ["O", 0.0914, 0.3854, 0.8323], ["O", 0.1576, 0.6329, 0.7463], ["Ca", 0.0222, 0.9693, 0.2693], ["O", 0.6338, 0.5281, 0.0749], ["Si", 0.5401, 0.4719, 0.9985], ["O", 0.1047, 0.8209, 0.553], ["Ca", 0.5169, 0.0999, 0.6031], ["Ca", 0.7275, 0.2376, 0.5988], ["Ca", 0.0461, 0.5615, 0.1124], ["O", 0.6359, 0.864, 0.4824], ["Ca", 0.9961, 0.8463, 0.995], ["O", 0.3577, 0.3373, 0.8419], ["Ca", 0.5801, 0.5219, 0.2545], ["O", 0.8565, 0.006, 0.9513], ["O", 0.4136, 0.5556, 0.99], ["Ca", 0.2454, 0.9777, 0.713], ["O", 0.3523, 0.9977, 0.5562], ["O", 0.2295, 0.5577, 0.4935], ["Ca", 0.5488, 0.7735, 0.353], ["O", 0.8284, 0.0237, 0.2192], ["Si", 0.0604, 0.3482, 0.9569], ["O", 0.4495, 0.546, 0.6658], ["O", 0.1108, 0.1379, 0.6567], ["O", 0.5883, 0.1171, 0.0259], ["O", 0.608, 0.7685, 0.9309], ["Ca", 0.5918, 0.5527, 0.5407], ["O", 0.38, 0.7977, 0.7458], ["O", 0.8904, 0.215, 0.4883], ["O", 0.1316, 0.8007, 0.342], ["Ca", 0.7815, 0.6744, 0.9608], ["O", 0.724, 0.3744, 0.3076], ["Ca", 0.2324, 0.9994, 0.9934], ["Ca", 0.7959, 0.1884, 0.3166], ["Ca", 0.981, 0.038, 0.543], ["Ca", 0.2967, 0.6722, 0.6214], ["O", 0.8784, 0.9744, 0.6844], ["O", 0.3487, 0.8295, 0.0052], ["Ca", 0.8373, 0.3964, 0.1593], ["Ca", 0.0027, 0.5852, 0.8408], ["O", 0.9226, 0.8914, 0.4194], ["Ca", 0.2519, 0.8975, 0.4426], ["O", 0.1205, 0.914, 0.8406], ["Ca", 0.2543, 0.4867, 0.8985], ["O", 0.1405, 0.653, 0.9861], ["O", 0.5964, 0.2043, 0.2144], ["O", 0.6873, 0.6176, 0.3684], ["Ca", 0.2438, 0.1617, 0.4996], ["Ca", 0.4934, 0.8414, 0.5993], ["O", 0.8539, 0.2366, 0.7585], ["Ca", 0.2468, 0.7521, 0.8686], ["O", 0.8972, 0.6601, 0.6618], ["O", 0.9356, 0.5121, 0.2591], ["Ca", 0.4812, 0.9092, 0.8553], ["O", 0.0299, 0.4061, 0.4997], ["O", 0.441, 0.6835, 0.2278], ["Ca", 0.3749, 0.4168, 0.5189], ["O", 0.5163, 0.3462, 0.056], ["Ca", 0.7222, 0.965, 0.3712], ["O", 0.9555, 0.2324, 0.2198], ["Si", 0.0368, 0.7906, 0.4383], ["O", 0.1195, 0.0602, 0.4036], ["Ca", 0.5218, 0.7587, 0.0868], ["Ca", 0.7861, 0.3641, 0.8795], ["Ca", 0.2879, 0.6782, 0.1063], ["O", 0.6011, 0.8896, 0.2105], ["O", 0.327, 0.1257, 0.099], ["O", 0.3543, 0.2548, 0.6018], ["Ca", 0.1493, 0.1977, 0.1568], ["O", 0.792, 0.4782, 0.6058], ["O", 0.2089, 0.5548, 0.2159], ["O", 0.5756, 0.3696, 0.5435], ["O", 0.9431, 0.4381, 0.9938], ["Ca", 0.5377, 0.6373, 0.8017]]}, "run_times": ["r²SCAN and HSE06 on the channel's crystal in our DFT code (8 atoms): 8 s on 16 vCPUs (Intel Xeon).", "melt and quench of the insulator on the channel with PET-MAD, 10 runs (285 atoms): 1,334 to 2,200 s each on 16 vCPUs (AMD EPYC).", "r²SCAN relaxation of the stack in our DFT code, 10 runs (381 atoms): 243 to 805 s each on 16 vCPUs (Intel Xeon).", "melt, quench and vibrations of the glass with PET-MAD, on its energy's gradient, 6 runs (111 atoms): 3,617 to 3,742 s each on 4 vCPUs (AMD EPYC).", "r²SCAN relaxation of the glass in our DFT code, 6 runs (111 atoms): 150 to 473 s each on 16 vCPUs (AMD EPYC).", "levels of the glass in our DFT code, once with HSE06 and twice with dielectric-dependent PBE0, 6 runs (111 atoms): 240 to 709 s each on 16 vCPUs (AMD EPYC, Intel Xeon)."]}